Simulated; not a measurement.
{"formula": "Te", "space_group": "P3_121", "property": "the gap in a hybrid whose exact exchange follows the crystal's screening at every distance", "method": {"name": "a range-separated dielectric-dependent hybrid, starting from the crystal as relaxed in r²SCAN+rVV10", "program": "dft", "run_in": "DD-RSH-CAM", "by_quantity": ["band gap: DD-RSH-CAM; without spin–orbit coupling, which may invert its bands"], "in_general": "DD-RSH-CAM (Chen et al., 2018, Phys. Rev. Materials 2, 073803) has full exact exchange at short range, and at long range a share 1/ε∞, by r²SCAN. Elements beyond Ni bring spin–orbit coupling, except beside some lanthanides. Zero-point motion is omitted. On 37 semiconductors without O or Cu, at measured cells, its mean error was 0.16 eV, and plain HSE06's 0.22. Many oxides' gaps are 0.5 to 1 eV too wide. The DFT code gives the permittivity, the screening and the levels. Our own scripts fit the range, and find the band edges, taking levels between the k-mesh's points from a like hybrid of shorter range."}, "caution": "Some of these results are doubtful; see the notes after them.", "values": {"band_gap_by_DD-RSH-CAM_in_eV": null, "excess_of_the_least_direct_gap_over_the_band_gap_by_DD-RSH-CAM_in_eV": null, "electronic_permittivity_by_r²SCAN": 32.8, "inverse_range_of_the_screening_in_Å⁻¹": 1.15}, "structure": {"cell": {"a": 4.466, "c": 5.949}, "sites": [["Te", "3a", 0.2649, 0, "1/3"]], "relaxed_in": "r²SCAN+rVV10", "starting_structure": "a measured one from the Crystallography Open Database"}, "notes_on_the_results": {"notes": ["The DFT code calculated the crystal as relaxed in r²SCAN+rVV10, with no atom moved, and made its orbitals self-consistent in the dielectric-dependent hybrid DD-RSH-CAM. Here its share of exact exchange falls from 100% at short range to 3.0% at long range, and the rest is PBE's. The share is half way down when two electrons are 0.41 Å apart.", "The share at long range is the inverse of the electronic permittivity, which by perturbation theory in r²SCAN is 32.8, the mean of the principal values 27.2, 27.2 and 44.0. One share is a rough description of screening that differs so much by direction.", "The inverse range, μ = 1.15 Å⁻¹, is fitted to the screening, as calculated at 448 wavevectors in the random-phase approximation on r²SCAN's bands.", "Band gap in DD-RSH-CAM, without spin–orbit coupling: 0.41 eV, indirect, from a point near k = (0.33, 0.33, 0.47) to H. At their nearest, the two edges' k-points lie 0.03 Å⁻¹ apart. The least direct gap is 0.44 eV, at H. Here k is in the reciprocal axes of the conventional cell.", "The gap with the coupling isn't given. The coupling leaves r²SCAN with a gap of only 0.14 eV, so this calculation can't rule out that it inverts the bands, which this hybrid would misjudge."]}, "run_times": {"this_calculation": ["r²SCAN DFPT permittivity and Born charges with their ground state (3 atoms, 525 k-points, 972-point k-mesh for the density and further k-points of its own for the field's response): 2.1 min on 4 vCPUs (Intel Xeon 6975P-C).", "RPA@r²SCAN dielectric matrix at one q-point with its ground state (3 atoms, 9 k-points, 922 empty bands, 150 eV screening cutoff): 13 s on 16 vCPUs (AMD EPYC).", "DD-RSH-CAM single point (3 atoms, 144 k-points): 19 s on 16 vCPUs (AMD EPYC).", "DD-RSH-CAM's screened stand-in single point with band energies (3 atoms, 144 k-points, bands at 3 k-points): 31 s on 16 vCPUs (AMD EPYC).", "r²SCAN+SOC single point with band energies (3 atoms, 144 k-points, with a search for the band edges over many further k-points): 16 s on 4 vCPUs (Intel Xeon 6975P-C).", "Together these used 26 vCPU-minutes."]}}